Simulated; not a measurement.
{"step": "Al(C2H5)3* → Al(C2H5)2* + C2H5*", "covered_by": "F*, 24 in the cell, or 17.5 a nm²", "face": "γ-TiAl(110)", "about": "Part of a network of reactions for the thermal atomic layer deposition of TiAl on itself. The slab was cut from the crystal at rev-vdW-DF2's lattice (a = 2.808, c = 4.064 Å), and is 8.4 Å thick, with its lowest 57% of atoms held and Al outermost. Its indices are those of the usual four-atom cell, whose a is √2 times that one. In rev-vdW-DF2 it had the lowest surface energy, by only 1 to 3%, of 8 endings of 5 low-index faces that aren't polar, each in its smallest cell, at chemical potentials midway between those of the film's equilibria with its two neighbouring solids. In rev-vdW-DF2's tests of this slab with Cl, CO and an adatom, a finer k-mesh than the energies' moved an energy of adsorption by up to 0.02 eV (1.3%), a wider cell (where the site was the same) by 0.02 eV (1.4%), and more held layers by 0.09 eV (6.0%), where the percentages are of those energies' mean size. The film is taken to be this form of the crystal, though it may grow in another, or be amorphous. The clean slab has no moment in rev-vdW-DF2, but r²SCAN+rVV10 has a magnetic state that is 5 meV an atom lower, which isn't used.", "method": "Plane-wave PAW DFT in our DFT code. rev-vdW-DF2 made the structures and vibrations, from starts that learned potentials proposed, and r²SCAN+rVV10, optB88-vdW and RPBE are single points on those structures. optB88-vdW is close kin to rev-vdW-DF2, so their agreement shows little. RPBE has no dispersion, so it binds large fragments too weakly, to the slab and to each other. A star marks what is adsorbed. Energies are electronic, with no zero-point energy unless they say so. PET-MAD ran with D3 dispersion. The slab is Al48Ti36, with its lowest 48 atoms held, in a cell of 1.37 nm² by 27.5 Å, with a dipole correction. Its k-mesh is 2×2 shifted for structures and 3×3 for energies, which are extrapolated from a Gaussian smearing of 0.2 eV. Each energy had a search for lower electronic states. rev-vdW-DF2's also tested for a magnet, and the other methods have spin only where it found one. In a bond or a structure the slab's atoms are marked (s) and the layer's (l), and z is from the slab's highest atom under the layer alone. Atoms count as bonded within 1.22 times the sum of their covalent radii plus 0.1 Å, and hollows of different stacking aren't told apart. Wavenumbers are with the slab held still, so by the reduced mass the stretch of a bond to one of its atoms is too low, by up to about half where that atom is much the lighter. The layer is held still too, so the stretch of a heavy atom's bond to one of its light atoms can be several times too low. The layer's copies are spectators, and whatever the equation names is added to them. Every structure has that same count, which stay whole on the slab but are arranged anew, and its energy is taken against the layer alone, as its own search arranged it, which needn't be the lowest way. What is added can squeeze the spectators into the rest of a small cell, which can cost more than on a wide face at this coverage. Only a metal atom that is added, bare or in a complex, may bond to spectators, and not if one of its ligands is their like. Any other bond to one counts as another species, and so as another step. Whether such a layer would form, or last at a process's temperature, isn't tested here. Each reactant and product is at its lowest found, in a cell of its own with the whole layer. But Al(C2H5)3* was sought by landing the free molecule, so a lower form may lie behind a barrier. A path may pass through such a form, and the values still count from the given one.", "the_layer_alone_in_rev-vdW-DF2": {"copies_by_their_bonds": {"F to 2 Al": 16, "F to 1 Al and 2 Ti": 8}, "copies_under_a_slab_atom": 2, "it_rebuilds_the_face": "It moves atoms of the slab by up to about 1.3 Å."}, "search": "The learned potential PET-MAD began 18 scans and 40 guesses with the bonds half made, tried tops in 96 further arrangements of the spectators, and refined the lowest. DFT tried 1 of its lowest paths, and a lower one may exist. Moves between sites, of the spectators too, are taken to be faster than the step.", "known_errors": ["Against 15 barriers of small molecules on Ru, Rh, Ir and NiAl, derived from measurements (three are those of functionals that match molecular beams, one of them RPBE), the mean absolute error was 0.41 eV (46% of the mean size) in rev-vdW-DF2, 0.50 (55%) in r²SCAN+rVV10, 0.35 (39%) in optB88-vdW and 0.16 (18%) in RPBE. On average rev-vdW-DF2 put the 7 from the gas 0.56 eV (77%) too low, the 5 splittings on the surface 0.29 eV (31%) too low and the 3 recombinations 0.28 eV (22%) too high. In rev-vdW-DF2, 29 differences between them of over 0.2 eV (0.87 on average) were 58% off, and 86% had the right sign. So rev-vdW-DF2 missed our pass mark (0.2 eV and 25%, with differences under 50% off and 85% right in sign). RPBE met it. Trends between faces are barely tested. No measured case had a halogen, a precursor or a large ligand, or was on Mo or a silicide.", "In all 26 whole reactions that were checked against tabulated enthalpies (of metal halides, carbonyls and RuO₄), all four methods put the way from the gaseous precursor to the film too far uphill, by a mean 1.6 to 1.9 eV a molecule (47% to 57% of the mean size). Their spread doesn't show this error, and how it's shared among the steps is unknown.", "That check is of clean faces. Among spectators only two values were checked, water's binding among O on Ru and CO's barrier to burning among O on Rh (with 0.44 of a layer, against the measured 0.5), and the mean absolute error was 0.18 eV (20% of the mean size) in rev-vdW-DF2, 0.33 (37%) in r²SCAN+rVV10, 0.18 (21%) in optB88-vdW and 0.27 (30%) in RPBE. These are too few for a pass.", "A lower arrangement may exist. A fragment that is no step's reactant has seldom had such a start.", "Of 161 random states and tops on covered faces, a search twice as long from another seed found one lower by over 0.1 eV for 29 (18%), by 1.12 eV at most, and only a higher one for 25. It found one for 1 of the 2 that had none.", "In 14 random cases with no spin in the narrower cells, VASP's r²SCAN+rVV10 gave the saddles' heights over their two ends within 0.008 eV of this program's on average (1.0% of their mean size), and 0.04 eV at worst."], "outcome": "The top is a saddle that was converged on DFT's forces, with a negative curvature along its mode. DFT relaxations from its two sides gave the structures before and after it. Those could stop at 0.05 eV/Å, so either may be a shelf and no true minimum.", "top_above_the_reactants_eV": {"covered": {"rev-vdW-DF2": 0.7, "r²SCAN+rVV10": 0.64, "optB88-vdW": 0.85, "RPBE": 0.9, "range": "0.26 eV, 34% of their mean size (0.21 eV without RPBE)"}, "clean": {"rev-vdW-DF2": 0.02, "r²SCAN+rVV10": 0.03, "optB88-vdW": 0.03, "RPBE": 0.01}}, "top_above_the_free_molecule_eV": {"covered": {"rev-vdW-DF2": -0.32, "r²SCAN+rVV10": -0.43, "optB88-vdW": -0.58, "RPBE": 0.79, "range": "1.37 eV, 258% of their mean size (0.26 eV without RPBE)", "signs": "differ, but only by RPBE's"}, "clean": {"rev-vdW-DF2": -1.12, "r²SCAN+rVV10": -1.31, "optB88-vdW": -1.11, "RPBE": 0.13}}, "rise_of_the_top_from_the_clean_face_eV": {"rev-vdW-DF2": 0.81, "r²SCAN+rVV10": 0.88, "optB88-vdW": 0.53, "RPBE": 0.66, "range": "0.35 eV, 49% of their mean size (0.35 eV without RPBE)", "signs": "agree"}, "rates": {"about": "By transition-state theory, at kT/h over the highest in free energy of the top and the two sides, with no tunnelling, diffusion or count of equivalent paths. Where two fragments meet, a constant is per site, and is to be multiplied by both coverages. The adsorbate's atoms vibrate harmonically on a rigid slab, with imaginary modes and those under 50 cm⁻¹ raised to that, which understates the entropy of what is loosely bound. They leave out the layer's own vibrations and the entropy of its arrangements. The products apart have no energy here, so no rise to them is counted.", "°C": [200, 300, 400], "forward": {"rev-vdW-DF2_zero_point_change_to_the_top_eV": 0.06, "rev-vdW-DF2_prefactor_over_the_top_at_300_°C_per_s": "1.6e+12", "log10_rate_constant_per_s": {"rev-vdW-DF2": [4.1, 5.5, 6.5], "r²SCAN+rVV10": [4.8, 6.1, 7.0], "optB88-vdW": [2.5, 4.2, 5.4], "RPBE": [2.0, 3.8, 5.0], "range": [2.8, 2.3, 2.0], "range_without_RPBE": [2.3, 1.9, 1.6]}}, "from_the_gas": {"about": "Of an ideal gas that is trapped at every collision, and then either leaves or takes this step, on 15 sites a nm². It assumes a free way to where the path begins, which may be a ready hole in the layer, so the real chance may be orders of magnitude lower.", "collisions_per_site_and_s_at_10_Pa": [7600.0, 6900.0, 6300.0], "log10_chance_per_collision_if_the_way_in_is_free": {"rev-vdW-DF2": [-4.1, -4.4, -4.6], "r²SCAN+rVV10": [-2.8, -3.4, -3.7], "optB88-vdW": [-1.3, -2.1, -2.7], "RPBE": [-15.9, -14.2, -12.9], "range": [14.6, 12.1, 10.2], "range_without_RPBE": [2.8, 2.3, 1.9]}}}, "in_rev-vdW-DF2": {"apart": {"Al(C2H5)3*": "no bond to the slab; Al to a spectator's F"}, "along_the_path": {"before": {"eV_against_the_top_on_the_structures_mesh": -0.27, "parting_Al1–C2_Å": 2.45, "bonded": "C to 1 Al; Al to a spectator's F"}, "top": {"eV_against_the_top_on_the_structures_mesh": 0.0, "parting_Al1–C2_Å": 3.5, "bonded": "C to 1 Al; Al to a spectator's F"}, "after": {"eV_against_the_top_on_the_structures_mesh": -0.89, "parting_Al1–C2_Å": 4.59, "bonded": "C to 1 Al; Al to a spectator's F (×2)"}}, "at_the_top": {"bonds_to_the_slab_Å": {"C2–Al(s)": [2.03]}, "own_bonds_Å": {"C2–C5": 1.53, "Al1–C9": 1.95, "C9–C12": 1.54, "Al1–C16": 1.95, "C16–C19": 1.54}, "bader_charge_e": 0.27, "bader_charges_e": {"Al1": 2.28, "C2": -0.58, "C5": 0.04, "C9": -0.7, "C12": 0.03, "C16": -0.71, "C19": 0.04}, "work_function_eV": {"the_layer_alone": 4.82, "with_it": 3.97}, "wavenumbers_cm-1": "45i 27 38 53 66 79 88 114 124 133 156 177 214 236 253 269 310 360 436 542 578 601 650 675 906 908 926 934 939 947 964 991 1004 1142 1186 1194 1215 1221 1223 1364 1369 1372 1392 1397 1411 1447 1449 1451 1456 1460 1463 2842 2902 2926 2926 2932 2939 2944 2948 2971 2984 2988 2989 3003 3014 3030", "to_the_nearest_spectators_Å": ["Al1–F(l) 1.75", "H8–F(l) 2.67", "H8–F(l) 2.69"], "structure_Å": "Al1 0.00 0.00 3.25; C2 -0.79 -3.15 1.96; H3 0.20 -2.69 1.84; H4 -1.36 -2.50 2.66; C5 -0.63 -4.55 2.58; H6 -1.60 -5.03 2.76; H7 -0.10 -4.51 3.54; H8 -0.05 -5.21 1.92; C9 1.81 -0.28 3.92; H10 1.77 -0.96 4.79; H11 2.40 -0.81 3.16; C12 2.50 1.04 4.31; H13 1.94 1.59 5.08; H14 3.51 0.86 4.72; H15 2.62 1.71 3.45; C16 -1.61 0.72 4.08; H17 -1.66 1.77 3.76; H18 -1.41 0.76 5.17; C19 -2.97 0.04 3.82; H20 -3.78 0.55 4.36; H21 -3.23 0.05 2.75; H22 -2.97 -1.01 4.14; Al(s) -1.77 -2.88 0.20; F(l) -0.09 -0.25 1.51; F(l) 2.24 -4.46 0.78; F(l) 0.15 -5.79 -0.71"}}, "notes": ["Al(C2H5)3* is bound differently on the clean face (Al to 2 Al and 1 Ti; C to 1 Al (×2)), so the two faces' values are of unlike states.", "The two faces' tops are bound in unlike ways, so their difference includes a change of path."], "doubts": ["The barrier to getting through the layer from the gas has no estimate here, and may be what limits this step.", "Some of these results are doubtful; see the notes after them."], "notes_on_the_results": {"doubts": ["Al(C2H5)3*, with the layer, moves an atom of the slab by about 1.57 Å, so it doesn't simply lie on the face as that was cut.", "In rev-vdW-DF2 2 of 5 starts of Al(C2H5)3* on the clean face didn't stay as they were. The lowest of those became Al(C2H5)* + 2 C2H5*, 0.29 eV below the given state, which may be short-lived.", "On PET-MAD 59 of 112 starts of Al(C2H5)3* on the clean face broke up, so it may split as it lands. Its state is only the lowest that stayed whole.", "The top, with the layer, moves an atom of the slab by about 1.34 Å, so it doesn't simply lie on the face as that was cut."]}, "run_times": ["a search for a fragment's layers with the learned potential PET-MAD (116 atoms): 7,707 s on 16 vCPUs (AMD EPYC).", "anneals by molecular dynamics, and relaxations with a learned potential, and not DFT (108 atoms): 77 s on one shared H100.", "relaxations with a learned potential, and not DFT (108 atoms): 2 s on one shared H100.", "rev-vdW-DF2 relaxation of a slab in our DFT code, 5 runs (108 atoms): 86 to 156 s each on 16 vCPUs (AMD EPYC, Intel Xeon).", "rev-vdW-DF2 single point on a slab in our DFT code, with a search for lower electronic states, 4 runs (108 to 130 atoms): 22 to 1,550 s each on 16 vCPUs (AMD EPYC, Intel Xeon).", "a search for a fragment's poses with the learned potential PET-MAD (106 atoms): 2,260 s on 16 vCPUs (AMD EPYC).", "a search for a step's saddles with the learned potential PET-MAD, 2 runs (106 to 130 atoms): 2,173 to 3,637 s each on 16 vCPUs (AMD EPYC).", "a search for a fragment's poses among spectators with the learned potential PET-MAD (130 atoms): 2,174 s on 16 vCPUs (Intel Xeon).", "rev-vdW-DF2 search for a saddle and its ends in our DFT code, with the learned potential PET-MAD choosing the steps (130 atoms): 1,514 s on 16 vCPUs (Intel Xeon).", "r²SCAN+rVV10 single point on a slab in our DFT code, with a search for lower electronic states, 2 runs (108 to 130 atoms): 245 to 893 s each on 16 vCPUs (AMD EPYC, Intel Xeon).", "optB88-vdW single point on a slab in our DFT code, with a search for lower electronic states, 2 runs (108 to 130 atoms): 52 to 108 s each on 16 vCPUs (AMD EPYC).", "RPBE single point on a slab in our DFT code, with a search for lower electronic states, 2 runs (108 to 130 atoms): 73 to 241 s each on 16 vCPUs (Intel Xeon).", "rev-vdW-DF2 force constants of an adsorbate by finite differences in our DFT code, 4 runs (130 atoms): 732 to 1,393 s each on 16 vCPUs (AMD EPYC, Intel Xeon)."]}